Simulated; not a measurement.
{"formula": "POF", "space_group": "P2_1", "property": "phonon spectrum", "method": {"name": "harmonic phonons by finite displacements in r²SCAN+rVV10", "program": "The DFT code for the forces and phonopy 4.13 for the dynamical matrices, with our own scripts for the force constants, their interpolation and the sums", "known_error": "In our tests of r²SCAN on insulators without moments, the highest optical frequency at Γ, without any longitudinal shift, was typically 1.3% from the measured one (91 crystals) and the entropy at 298 K 1.2% (62), with nine in ten within about 6 and 4%, but one soft polar mode was 30% too low. Those tests had phonopy's usual interpolation, and not this one, which hasn't been tested against measurement. It's least sure for the softest sound waves, which it can make too stiff or too soft, and so for the displacements, above all in layers, chains or molecules."}, "notes": ["The force constants are from frozen waves at 10 distinct wavevectors, on a superlattice that is at least 11 Å across. 4 further waves were calculated apart, and the interpolation doesn't use them.", "The LO–TO splitting is from Born charges and ε∞ found by perturbation theory with r²SCAN.", "The optical frequencies at Γ are without the shift of the longitudinal modes.", "The sums over the modes are given whether or not the crystal survives to each temperature, and leave out anharmonicity and thermal expansion.", "An instability between the calculated wavevectors could be missed, as could a weak one to a uniform strain.", "The Debye temperature is that of a Debye spectrum with the same mean frequency, and can lie far from the usual one, which rests on the sound waves.", "Wavevectors q are in the reciprocal axes of the conventional cell.", "The remaining notes are on the crystal's structure and ground state.", "The gap in r²SCAN+rVV10 is typically 20 to 30% too narrow, by our tests."], "caution": "Some of these results are doubtful; see the notes after them.", "values": {"has_imaginary_modes": false, "highest_frequency_cm-1": 1000, "optical_frequencies_at_gamma_cm-1": [79, 108, 130, 247, 263, 318, 444, 454, 497, 583, 651, 751, 777, 800, 927], "highest_longitudinal_frequency_at_gamma_cm-1": 998, "frequencies_at_zone_boundary_cm-1": {"q = (1/2, 0, 1/2)": [40, 47, 80, 87, 110, 124, 260, 261, 320, 446, 456, 492, 577, 680, 750, 802, 817, 967], "q = (0, 0, 1/2)": [44, 44, 69, 75, 127, 137, 242, 261, 314, 447, 455, 498, 585, 694, 754, 782, 812, 996], "q = (0, 1/2, 1/2)": [44, 44, 75, 75, 144, 144, 282, 282, 331, 331, 497, 497, 646, 646, 778, 778, 906, 906], "q = (0, 1/2, 0)": [45, 45, 98, 98, 147, 147, 271, 271, 335, 335, 497, 497, 641, 641, 782, 782, 931, 931], "q = (1/2, 0, 0)": [53, 57, 77, 94, 107, 129, 242, 248, 315, 447, 457, 498, 582, 651, 750, 817, 846, 928], "q = (1/2, 1/2, 0)": [54, 54, 92, 92, 141, 141, 283, 283, 331, 331, 495, 495, 633, 633, 793, 793, 912, 912], "q = (1/2, 1/2, 1/2)": [85, 85, 100, 100, 136, 136, 270, 270, 334, 334, 496, 496, 639, 639, 792, 792, 900, 900]}, "dispersion_cm-1": {"(ζ, 0, 0)": {"ζ = 0": [0, 0, 0, 79, 108, 130, 247, 264, 318, 446, 454, 499, 583, 651, 751, 800, 861, 931], "ζ = 1/8*": [17, 22, 25, 85, 109, 127, 247, 262, 318, 446, 454, 499, 583, 651, 751, 801, 860, 931], "ζ = 1/4*": [33, 44, 46, 95, 111, 123, 244, 258, 317, 446, 456, 499, 583, 651, 751, 807, 855, 930], "ζ = 3/8*": [46, 55, 65, 97, 109, 127, 242, 252, 316, 447, 457, 498, 582, 651, 750, 814, 850, 929], "ζ = 1/2": [53, 57, 77, 94, 107, 129, 242, 248, 315, 447, 457, 498, 582, 651, 750, 817, 846, 928]}, "(0, ζ, 0)": {"ζ = 0": [0, 0, 0, 79, 108, 130, 257, 263, 325, 444, 464, 497, 615, 651, 777, 797, 927, 944], "ζ = 1/8*": [11, 29, 44, 79, 115, 131, 258, 262, 321, 433, 468, 500, 619, 650, 778, 795, 928, 942], "ζ = 1/4*": [22, 57, 61, 87, 132, 135, 262, 263, 312, 407, 477, 503, 627, 648, 780, 790, 930, 939], "ζ = 3/8*": [33, 54, 82, 100, 141, 146, 265, 272, 310, 372, 488, 502, 635, 645, 781, 784, 931, 934], "ζ = 1/2": [45, 45, 98, 98, 147, 147, 271, 271, 335, 335, 497, 497, 641, 641, 782, 782, 931, 931]}, "(0, 0, ζ)": {"ζ = 0": [0, 0, 0, 79, 108, 134, 247, 263, 318, 447, 454, 507, 583, 691, 751, 793, 800, 1000], "ζ = 1/8*": [14, 26, 29, 74, 109, 135, 248, 261, 318, 447, 454, 505, 584, 691, 752, 791, 802, 999], "ζ = 1/4*": [26, 48, 54, 66, 113, 139, 248, 260, 316, 447, 454, 502, 584, 692, 753, 787, 807, 998], "ζ = 3/8*": [36, 50, 65, 71, 121, 139, 244, 261, 315, 447, 455, 499, 584, 693, 754, 784, 811, 997], "ζ = 1/2": [44, 44, 69, 75, 127, 137, 242, 261, 314, 447, 455, 498, 585, 694, 754, 782, 812, 996]}}, "density_of_states": {"bin_width_cm-1": 50, "percent_of_modes": [5, 15, 13, 0, 1, 10, 6, 2, 3, 7, 4, 2, 5, 4, 0, 9, 5, 2, 5, 2]}, "mean_frequency_cm-1": 411, "mean_frequency_by_element_cm-1": {"P": 433, "O": 481, "F": 319}, "debye_temperature_of_the_mean_frequency_K": 788, "widest_gap_cm-1": 92, "branch_groups": [{"branches": 6, "range_cm-1": [0, 148], "kinetic_energy_percent": {"F": 43, "P": 32, "O": 25}}, {"branches": 2, "range_cm-1": [240, 284], "kinetic_energy_percent": {"F": 58, "O": 22, "P": 19}}, {"branches": 4, "range_cm-1": [308, 507], "kinetic_energy_percent": {"O": 43, "P": 31, "F": 26}}, {"branches": 2, "range_cm-1": [577, 704], "kinetic_energy_percent": {"P": 57, "O": 39}}, {"branches": 4, "range_cm-1": [750, 1000], "kinetic_energy_percent": {"O": 39, "P": 33, "F": 28}}], "zero_point_energy_meV_per_atom": 76.4, "vibrational_free_energy_meV_per_atom": {"50 K": 76, "100 K": 73, "200 K": 60, "298 K": 41, "600 K": -52, "1000 K": -229}, "vibrational_entropy_J_per_K_mol_atoms": {"50 K": 3.4, "100 K": 8.1, "200 K": 15.8, "298 K": 22.1, "600 K": 36.2, "1000 K": 48.1}, "isochoric_heat_capacity_J_per_K_mol_atoms": {"50 K": 5.1, "100 K": 8.7, "200 K": 13.9, "298 K": 17.5, "600 K": 22.3, "1000 K": 23.9}, "isochoric_specific_heat_at_298_K_J_per_g_K": 0.797, "mean_on_site_force_constant_N_per_m": {"P": 499, "O": 301, "F": 196}, "rms_displacement_along_one_axis_at_298_K_Å": {"P": 0.158, "O": 0.168, "F": 0.203}, "rms_displacement_along_one_axis_at_0_K_Å": {"P": 0.058, "O": 0.07, "F": 0.08}, "rms_displacement_by_axis_at_298_K_Å": {"P": {"a": 0.183, "b": 0.129, "c": 0.15}, "O": {"a": 0.18, "b": 0.135, "c": 0.174}, "F": {"a": 0.212, "b": 0.19, "c": 0.223}}}, "structure": {"cell": {"a": 4.545, "b": 4.298, "c": 4.873, "beta": 106.96}, "sites": [["P", "2a", 0.0522, 0, 0.2215], ["O", "2a", 0.1312, 0.7855, 0.9685], ["F", "2a", 0.3848, 0.1521, 0.323]], "relaxed_in": "r²SCAN+rVV10", "starting_structure": "a calculated one from the Alexandria database"}, "ground_state": {"method": "r²SCAN+rVV10", "program": "dft", "energy_above_hull_meV_per_atom": 127, "magnetic_order": "none"}, "notes_on_the_results": {"notes": ["For the interpolation, each force constant, apart from the dipoles' part, which is summed by Ewald's method, is shared among its pair's periodic images, with weights that fall as the seventh power of their distance, and the shares are then adjusted to meet Born and Huang's conditions of rotational invariance and zero stress. That leaves the modes at the superlattice's own wavevectors as they were calculated.", "Calculated apart, the lowest mode is 21 cm⁻¹ at q = (0, 0, 1/5), where the interpolation gives 21, and 38 cm⁻¹ at q = (1/5, 0, 1/5), where the interpolation gives 33, and 19 cm⁻¹ at q = (0, 1/6, 0), where the interpolation gives 15, and 26 cm⁻¹ at q = (1/5, 0, −1/5), where the interpolation gives 19.", "The zone's boundary is listed only where a wave doubles the cell. The softest mode there has 40% of its kinetic energy on F, 36% on P and 24% on O. F moves furthest.", "The displacements are rough, since they rest on long waves that slide layers, chains or molecules past one another.", "The dispersion's lines are in the reciprocal axes of the conventional cell, and run from Γ up to the wave that doubles the primitive cell. A point with * is interpolated, which is least sure for the lowest branches, and can make a real mode imaginary, or an imaginary one real. At ζ = 0 the longitudinal modes have their shift for that direction.", "The remaining notes are on the crystal's structure and ground state.", "The crystal's relaxation moved far from the starting structure.", "The crystal's relaxation began in space group P1 with 6 atoms in the primitive cell, and ended within 0.03 Å of the higher symmetry of space group P2_1."]}, "run_times": {"this_property": ["r²SCAN+rVV10 single point, 87 runs: from 9 s (6 atoms, 120 k-points) to 26 s (12 atoms, 4×4×4 k-mesh) on 4 vCPUs (Intel Xeon), summing to 27 min.", "r²SCAN+rVV10 single point, 72 runs: from 4 s (24 atoms, 32 k-points) to 26 s (36 atoms, 25 k-points) on 16 vCPUs, summing to 13 min.", "r²SCAN DFPT permittivity and Born charges with their ground state (6 atoms, 96 k-points, further k-points of its own for the field's response): 25 s on 4 vCPUs (Intel Xeon).", "phonopy, phonon spectrum and thermal properties from given force constants (6 atoms): 2 s on 4 vCPUs (Intel Xeon).", "phonopy, phonon spectrum and thermal properties from given force constants (6 atoms): 11 s on 1 vCPU (Intel Xeon).", "phonopy, phonon density of states from given force constants (6 atoms): 4 s on 1 vCPU (Intel Xeon).", "phonopy, phonon dispersion from given force constants (6 atoms): 1 s on 1 vCPU (Intel Xeon).", "Together these used 5.3 vCPU-hours."]}}